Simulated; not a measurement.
{"formula": "Mg4RhIrSi2", "space_group": "P-6m2", "property": "optical response and colour of a metal", "method": {"name": "r²SCAN", "program": "dft", "known_error": "In our tests on 21 metals, its reflectance near 633 nm missed the measured one by 4 percentage points in the median, but by 19 to 28 in copper, TiN and AuAl₂, and in an earlier test by 38 in VN."}, "notes": ["The spectrum is that of independent particles, without local fields or spin–orbit coupling. The free electrons' damping isn't calculated, but taken as 0.1 eV. The transitions between bands are smeared by 0.1 eV, and their lifetimes, which would smooth peaks and dips, are left out.", "The lowest plasmon is taken as the first energy at which ε₁ rises through zero with an ε₂ under 2, or under 5 if that zero is sharp. The strongest peak of energy loss can lie far higher. Over 8 eV ε₁ often grazes zero, so the plasmon can be many eV wide, and another zero could have counted. Its energy hasn't been tested against measurement."], "structure": {"cell": {"a": 4.169, "c": 8.843}, "sites": [["Mg", "2g", 0, 0, 0.3352], ["Mg", "2h", "1/3", "2/3", 0.1657], ["Rh", "1a", 0, 0, 0], ["Ir", "1d", "1/3", "2/3", 0.5], ["Si", "1e", "2/3", "1/3", 0], ["Si", "1f", "2/3", "1/3", 0.5]], "relaxed_in": "r²SCAN", "starting_structure": "a calculated one from the Open Quantum Materials Database"}, "values": {"unscreened_plasma_energy_of_free_electrons_eV": 5.18, "least_unscreened_plasma_energy_over_polarisations_eV": 0.92, "polarisation_of_plasmon_and_onset": "across c", "lowest_plasmon_eV": 16.99, "interband_onset_eV": null, "reflectance_percent": {"450 nm": 55, "550 nm": 51, "633 nm": 48, "650 nm": 49}, "permittivity_at_633_nm": {"ε1": 3.2, "ε2": 11}, "dip_in_reflectance": {"wavelength_nm": 620, "reflectance_percent": 47}, "interband_ε2": {"0.5 eV": 4.3, "0.75 eV": 5.2, "1 eV": 18, "1.25 eV": 16, "1.5 eV": 14, "2 eV": 12, "3 eV": 9.7, "5 eV": 8.0}, "colour_CIELAB": {"L*": 77, "a*": -2, "b*": -3, "C*": 4}, "sunlight_absorbed_by_an_opaque_piece_percent": 46, "daylight_through_a_10_nm_film_percent": 28, "width_of_hyperbolic_range_eV": 0.41, "absorption_of_a_small_sphere_in_water_um2_per_um3": {"400 to 700 nm": 18, "700 to 1350 nm": 4.2}, "mean_interband_ε2_from_800_to_2500_nm": 12}, "ground_state": {"method": "r²SCAN", "program": "dft", "energy_above_hull_meV_per_atom": 1, "magnetic_order": "none"}, "notes_on_the_results": {"notes": ["A reflectance is a flat surface's at normal incidence, and the colour is that of its mirror reflection in daylight. They and ε are means over polarisations. The film is free-standing, and the sunlight is AM1.5G. The sphere is far smaller than the wavelength, and a value for a range is a mean over photon energy. The dip is the lowest clear local minimum from 390 to 750 nm, and its place is only rough.", "The crystal is so anisotropic that the film is calculated from the whole tensor of ε, and not from its mean. The film's value is the daylight that passes through flat grains which are much wider than the wavelength, averaged over all their orientations, for unpolarised light that falls face on. A single crystal 10 nm thick would pass 24 to 33%, depending on its orientation. A film whose grains are far smaller than its thickness would pass 29%, by Bruggeman's effective medium. We haven't tested either model of the grains against a measured film, and grains of a size between them can give a value outside both.", "The free electrons' plasma energy is 5.18 eV (6.3 across c and 0.9 along c). The plasmon is given for light polarised across c, where the crystal conducts best. That polarisation's ε₁ first rises through zero at 3.42 eV, but with an ε₂ of 4.5 that is too damped to count as a plasmon. With such a loss a zero counts only if its width is under a fifth of its energy, and this one's width is 0.99 eV. The lowest zero that is sharp, or has little loss, is the plasmon at 16.99 eV.", "Up to 8 eV, the mean ε₂ of the transitions between bands has local peaks of 17 at 1.0 eV, 14 at 2.2 eV and 11 at 4.3 eV. For light polarised across c, the ε₂ of the transitions between bands is already over 1 at 0.3 eV, the lowest energy that is looked at, so no onset is given. A clear window, in which it stays under 1 just above the plasmon, is looked for only where the plasmon lies under 5 eV.", "At 633 nm, by axis, ε is −3.0 + 14i across c and 16 + 6.1i along c. Depending on the polarisation, it reflects 53% across c and 38% along c, a contrast of 15 points.", "Between 0.5 and 5 eV, a small sphere of it in water absorbs with its most prominent peak at 3.24 eV, where its cross-section for each volume is 48 μm² per μm³ and ε is −1.8 + 4.8i for the polarisation that absorbs most. By 5 eV that cross-section has risen further, to 58. The sphere's plasmon needs ε₁ near −3.5 and a small ε₂.", "From 0.40 eV to 0.81 eV the crystal is hyperbolic: ε₁ is negative for one polarisation and positive for another, and in both larger in size than ε₂. The loss matters least at 0.60 eV, where ε is −82 + 20i across c and 8.9 + 0.65i along c. Its lower end is set by the positive ε₁, and just beyond it ε is 4.7 + 5.0i along c. Its upper end is set by the negative ε₁, and just beyond it ε is −21 + 23i across c."]}, "run_times": {"this_property": ["r²SCAN single point with independent-particle optics (8 atoms, 605 k-points, 93 bands, k·p interpolation between the k-points): 57 s on 4 vCPUs (AMD EPYC)."]}}